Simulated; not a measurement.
{"formula": "C8H14F3PS", "space_group": "P-1", "property": "band gap", "method": {"name": "HSE06, without phonons or spin–orbit coupling, but for the values that name the coupling", "program": "dft", "known_error": "In our tests on crystals of molecules or rare-gas atoms, HSE06's gap was 2 to 4.6 eV narrower than our G₀W₀'s and 3.8 narrower than one measured band gap, though 0.3 above one edge of absorption."}, "notes": ["Coordinates of k are in the reciprocal axes of the conventional cell."], "values": {"band_gap_eV": 5.24, "gap_type": "indirect", "valence_top_at": "zone-boundary point k = (0, 0, 0.5)", "conduction_bottom_at": "zone-boundary point k = (0.5, 0, 0)", "least_direct_gap_eV": 5.28, "least_direct_gap_at": "Γ", "band_gap_with_spin_orbit_eV": 5.24}, "structure": {"cell": {"a": 6.564, "b": 8.486, "c": 9.822, "alpha": 83.11, "beta": 72.27, "gamma": 88.8}, "sites": [["C", "2i", 0.0438, 0.0324, 0.2698], ["C", "2i", 0.1742, 0.6853, 0.1651], ["C", "2i", 0.2098, 0.7465, 0.0069], ["C", "2i", 0.2101, 0.5071, 0.1861], ["C", "2i", 0.2841, 1.002, 0.2248], ["C", "2i", 0.2594, 0.7198, 0.4247], ["C", "2i", 0.3966, 0.0883, 0.3102], ["C", "2i", 0.3714, 0.6736, 0.5149], ["H", "2i", 0.0195, 0.1602, 0.2537], ["H", "2i", 0.0317, 0.0087, 0.6164], ["H", "2i", 0.0113, 0.7117, 0.2286], ["H", "2i", 0.0385, 0.0249, 0.7928], ["H", "2i", 0.0993, 0.6848, 0.967], ["H", "2i", 0.1046, 0.4456, 0.1419], ["H", "2i", 0.1835, 0.8739, 0.9894], ["H", "2i", 0.1758, 0.4613, 0.2995], ["H", "2i", 0.3524, 0.0446, 0.1099], ["H", "2i", 0.3725, 0.722, 0.9431], ["H", "2i", 0.3301, 0.0511, 0.4257], ["H", "2i", 0.3748, 0.4792, 0.1289], ["H", "2i", 0.3723, 0.2157, 0.292], ["H", "2i", 0.4317, 0.9334, 0.7219], ["P", "2i", 0.3537, 0.7915, 0.2342], ["S", "2i", 0.3429, 0.2437, 0.8565], ["F", "2i", 0.0426, 0.7117, 0.4833], ["F", "2i", 0.2824, 0.6232, 0.6516], ["F", "2i", 0.4198, 0.3302, 0.52]], "relaxed_in": "r²SCAN+rVV10", "starting_structure": "a measured one from the Crystallography Open Database"}, "ground_state": {"method": "r²SCAN+rVV10", "program": "dft", "energy_above_hull_meV_per_atom": 196, "band_gap_eV": 4.37, "magnetic_order": "none"}, "notes_on_the_results": {"notes": ["Spin–orbit coupling doesn't change the gap in r²SCAN on this structure, and so is taken not to change HSE06's.", "The remaining notes are on the crystal's structure and ground state.", "Its volume ends 6% smaller than in the measured structure from which it began. The calculation leaves out thermal and zero-point expansion."]}, "run_times": {"this_property": ["HSE06 single point with band energies (54 atoms, 12 k-points, bands at 8 k-points): 27 s on 16 vCPUs (AMD EPYC).", "r²SCAN single point, 2 runs (54 atoms): 6 s (24 k-points) and 16 s (90 k-points) on 16 vCPUs (AMD EPYC).", "r²SCAN single point with band energies, 2 runs (54 atoms, 24 k-points): 11 s (bands at 30 k-points) and 18 s (bands at 86 k-points) on 16 vCPUs (AMD EPYC).", "r²SCAN+SOC single point with band energies (54 atoms, 24 k-points, with a search for the band edges over many further k-points): 21 s on 16 vCPUs (AMD EPYC).", "Together these used 26 vCPU-minutes.", "Of these, the runs added for a study of the band edges with spin–orbit coupling (methods run: r²SCAN, r²SCAN+SOC) used 19 vCPU-minutes.", "A calculation may also rest on runs that weren't added for it."]}}